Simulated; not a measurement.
{"material": "amorphous SiO₂/largely crystalline HfO₂ with an oxide layer of 75% In and 25% La", "family": "dipole layers between amorphous silica and largely crystalline hafnia", "design": {"dopant": "La", "codopant": "In", "share": 75}, "added_cations_1e14_per_cm2": {"In": 5.44, "La": 1.81}, "method": "Learned potentials made this structure. NEP89 quenched the two films, and PET-MAD relaxed them, and then, with every mass set to 25 u, melted the middle of the stack at 5000 K, held it at 3200 K for 4.5 ps, cooled it to 1400 K in 9 ps and then to 100 K, and relaxed it. r²SCAN at 500 eV (PAW, Γ point, dipole correction) then relaxed it for up to 12 steps, towards 0.12 eV/Å. Atoms tagged 0 stayed where the potentials put them, and those tagged 2 moved as one body. The undoped stacks' and crystalline oxides' values were calculated beforehand in the DFT code, with the same PAW files. A threshold shift is the vacuum step of a blank, which is the same stack with a layer of HfO₂, less this stack's.", "check_against_measurements": "This method missed its check: for six elements, differences between mean shifts were 0.32 V off, where 0.25 was allowed and predicting no change gives 0.44. That supports a large change's direction, and not its size. The other quantities are unchecked. No measured shift was compared for In.", "limits": "There is no silicon channel, gate metal or fixed charge, and the layer was put at the interface by hand. The potentials have no explicit long-range electrostatics. PET-MAD's energies favour large dipoles more than r²SCAN's do, so it probably exaggerates differences between layers. The slab's free faces can set its gap. The melt's height is fixed by an assumed volume for each oxide, which the added thickness mostly repeats.", "note": "This is one small glass. Its step scatters from glass to glass by 0.6 to 1.2 V, depending on the layer, so only the mean of many is a prediction. A state's shares are as the DFT code divides it among the atoms, and another division would give other shares.", "zero_of_the_shifts": "The blank only adds HfO₂ to HfO₂, which should shift nothing, yet its vacuum step lies 0.26 ± 0.05 V from that of the stack with no layer, for an unknown cause. So the zero of these shifts is unsure by about that much, and those from the blank were mostly more negative than the measured ones. This layer's mean shift is negative from the blank and positive from the stack with no layer, so the calculation doesn't show which way it moves a threshold.", "threshold_shift_of_all_cells_V": {"mean": -0.252, "standard_error": 0.069, "cells": 127, "mean_from_the_stack_with_no_layer": 0.016}, "r2SCAN": {"vacuum_step_hafnia_less_silica_eV": -1.703, "slab_gap_eV": 3.456, "highest_filled_state_shares": {"Si": 0.03, "O": 0.96, "Hf": 0.0, "La": 0.0, "In": 0.02}, "lowest_empty_state_shares": {"Si": 0.04, "O": 0.54, "Hf": 0.04, "La": 0.01, "In": 0.36}, "threshold_shift_V": 0.31, "largest_force_left_eV_per_angstrom": 0.229, "dopants": {"In": {"effective_coordination_number": 4.45, "oxygen_bond_angstrom": 2.109, "share_of_its_oxygens_on_Si": 0.46, "share_of_its_oxygens_on_Hf": 0.58}, "La": {"effective_coordination_number": 6.18, "oxygen_bond_angstrom": 2.513, "share_of_its_oxygens_on_Si": 0.33, "share_of_its_oxygens_on_Hf": 0.73}}, "Si_O_Si_bridges": 42, "oxygens_on_one_Si": 12, "O_O_bonds": 0}, "structure_from_the_learned_potentials": {"cell_angstrom": [10.5, 10.5, 29.0], "elements": "Si O O O O O O O O O Si Si O Si O O O O O Si O O Si Si Si O O Si O O O O O Si Si Si Si O O O Si O Si O O Si O Si O O O O O O O Si Si O O Si O Si Si O O Si O O O O O Si Hf Hf O Hf Hf O O O Hf O Hf O O O O O O O O O O O Hf Hf O O O O O O O O O O O Hf O O O Hf O Hf Hf O Hf O O Hf O Hf Hf O O Hf O O Hf O O Hf Hf O Hf O O O Hf O Hf O O Hf O O O O O La In In O La O In In In O O O O O In", "tags": "01001000000011111010000110011010001111010101011010101011001001100001111011121212221222222221112211222112122112121211121212221112211121211112122111111111111111111111", "positions_angstrom": [[1.001, 0.464, 6.193], [0.784, 9.299, 10.024], [0.733, 9.462, 5.567], [10.414, 1.648, 5.852], [2.74, 8.755, 11.671], [9.079, 9.995, 8.531], [3.467, 5.588, 7.406], [7.79, 6.24, 5.205], [2.524, 7.428, 5.58], [0.857, 7.606, 7.518], [3.625, 1.691, 6.657], [9.263, 5.832, 5.788], [0.004, 3.107, 11.56], [4.117, 9.612, 11.699], [5.299, 2.265, 13.679], [7.334, 4.199, 12.205], [7.231, 6.716, 11.584], [1.061, 4.887, 7.755], [10.266, 1.03, 10.212], [0.24, 6.236, 8.148], [2.949, 3.075, 7.144], [9.174, 3.035, 7.885], [0.988, 7.881, 5.916], [7.898, 5.286, 11.176], [2.939, 4.414, 11.169], [4.939, 6.402, 5.257], [7.831, 2.153, 5.827], [9.385, 2.066, 11.11], [0.188, 6.436, 9.724], [4.55, 7.909, 7.337], [5.18, 2.134, 10.05], [6.599, 3.22, 7.885], [0.977, 0.293, 7.799], [2.572, 4.368, 8.018], [9.135, 1.908, 14.142], [0.045, 10.41, 9.086], [0.378, 6.214, 11.291], [7.432, 9.036, 10.396], [10.41, 6.859, 5.196], [5.36, 8.59, 12.025], [3.802, 6.824, 6.372], [8.103, 2.416, 10.166], [9.294, 2.764, 6.261], [7.884, 4.861, 9.612], [5.089, 1.95, 5.989], [6.367, 7.917, 10.935], [2.742, 4.217, 9.576], [7.906, 3.385, 8.862], [3.014, 5.186, 15.818], [3.947, 0.714, 7.89], [3.845, 0.253, 12.825], [9.305, 6.053, 7.412], [8.815, 1.509, 12.577], [6.349, 5.993, 7.367], [1.702, 5.403, 11.69], [4.133, 1.265, 14.13], [7.565, 9.588, 8.861], [6.233, 4.165, 5.43], [0.392, 7.67, 12.067], [6.339, 5.727, 5.761], [6.504, 0.295, 8.635], [5.011, 0.79, 9.198], [1.163, 9.04, 11.576], [2.498, 0.951, 5.745], [7.126, 8.416, 7.842], [6.422, 2.822, 6.298], [9.533, 4.225, 5.536], [9.454, 5.563, 11.769], [5.602, 7.277, 9.658], [4.407, 4.942, 11.528], [4.405, 10.155, 10.214], [5.906, 7.376, 8.072], [1.887, 7.026, 16.382], [8.84, 2.694, 19.713], [7.074, 3.908, 20.132], [8.815, 6.87, 23.376], [5.338, 8.42, 19.64], [1.811, 8.124, 21.791], [3.514, 9.229, 20.226], [1.814, 0.149, 21.986], [3.564, 9.536, 22.275], [5.314, 8.124, 21.793], [7.159, 3.698, 16.509], [0.067, 5.72, 23.799], [3.564, 2.913, 23.746], [8.814, 5.397, 21.99], [0.064, 8.16, 23.748], [5.312, 2.873, 21.79], [7.06, 2.912, 23.746], [7.063, 8.162, 23.751], [3.565, 0.473, 23.8], [0.148, 1.642, 19.82], [8.375, 5.484, 16.452], [0.12, 2.633, 14.292], [3.564, 4.285, 22.275], [0.064, 9.534, 22.278], [8.804, 3.473, 17.83], [9.228, 6.763, 18.373], [0.065, 2.911, 23.744], [7.063, 0.472, 23.804], [1.814, 2.874, 21.79], [7.062, 9.381, 20.253], [7.772, 1.172, 19.06], [3.565, 5.722, 23.802], [4.378, 0.41, 15.45], [8.813, 8.124, 21.793], [5.316, 0.148, 21.986], [2.147, 7.748, 19.607], [10.178, 0.514, 17.338], [5.313, 5.399, 21.987], [4.005, 6.851, 19.286], [7.064, 9.535, 22.28], [1.962, 8.86, 17.998], [1.816, 6.869, 23.373], [1.784, 3.05, 19.559], [2.906, 2.937, 11.833], [8.163, 0.39, 17.097], [8.813, 0.148, 21.991], [0.42, 5.397, 15.85], [5.315, 1.62, 23.374], [6.612, 1.827, 16.94], [8.814, 1.62, 23.375], [5.313, 6.87, 23.376], [7.062, 5.723, 23.8], [2.613, 1.346, 18.888], [0.947, 0.086, 18.711], [3.57, 4.025, 20.068], [0.065, 0.472, 23.8], [1.815, 1.621, 23.373], [6.11, 7.254, 16.968], [1.228, 3.547, 17.664], [10.17, 5.064, 17.768], [7.062, 4.286, 22.275], [5.272, 9.893, 18.256], [0.065, 4.285, 22.274], [8.765, 7.633, 14.761], [6.79, 6.917, 19.684], [10.486, 4.238, 19.955], [8.572, 8.063, 19.742], [1.817, 5.399, 21.983], [4.896, 5.795, 16.179], [3.56, 8.163, 23.745], [8.813, 2.874, 21.791], [8.031, 7.599, 16.663], [0.934, 8.298, 15.345], [0.137, 9.096, 20.034], [1.365, 6.344, 18.283], [0.677, 10.187, 12.675], [5.507, 4.446, 17.604], [8.807, 5.327, 14.167], [1.384, 1.931, 12.669], [5.094, 9.237, 16.261], [6.252, 4.966, 15.079], [5.346, 1.548, 19.014], [8.483, 9.094, 18.034], [1.698, 3.536, 15.63], [10.04, 9.258, 14.295], [5.435, 3.162, 11.849], [8.189, 3.016, 14.859], [7.17, 9.471, 16.016], [9.052, 0.5, 14.958], [3.796, 7.606, 15.975], [2.674, 2.056, 14.432], [5.429, 5.203, 19.596]]}, "structure_after_r2SCAN": {"cell_angstrom": [10.5, 10.5, 29.0], "elements": "Si O O O O O O O O O Si Si O Si O O O O O Si O O Si Si Si O O Si O O O O O Si Si Si Si O O O Si O Si O O Si O Si O O O O O O O Si Si O O Si O Si Si O O Si O O O O O Si Hf Hf O Hf Hf O O O Hf O Hf O O O O O O O O O O O Hf Hf O O O O O O O O O O O Hf O O O Hf O Hf Hf O Hf O O Hf O Hf Hf O O Hf O O Hf O O Hf Hf O Hf O O O Hf O Hf O O Hf O O O O O La In In O La O In In In O O O O O In", "tags": "01001000000011111010000110011010001111010101011010101011001001100001111011121212221222222221112211222112122112121211121212221112211121211112122111111111111111111111", "positions_angstrom": [[1.001, 0.464, 6.193], [0.69, 9.175, 9.943], [0.733, 9.462, 5.567], [10.414, 1.648, 5.852], [2.711, 8.348, 11.336], [9.079, 9.995, 8.531], [3.467, 5.588, 7.406], [7.79, 6.24, 5.205], [2.524, 7.428, 5.58], [0.857, 7.606, 7.518], [3.625, 1.691, 6.657], [9.263, 5.832, 5.788], [-0.309, 2.867, 11.889], [4.046, 9.272, 11.415], [5.288, 1.652, 13.617], [7.252, 4.003, 12.164], [7.215, 6.618, 11.591], [1.061, 4.887, 7.755], [10.45, 1.086, 10.131], [0.24, 6.236, 8.148], [2.949, 3.075, 7.144], [9.174, 3.035, 7.885], [0.988, 7.881, 5.916], [7.814, 5.172, 11.226], [2.82, 4.154, 11.195], [4.939, 6.402, 5.257], [7.831, 2.153, 5.827], [9.306, 1.819, 11.063], [0.162, 6.36, 9.727], [4.55, 7.909, 7.337], [5.093, 1.933, 10.161], [6.599, 3.22, 7.885], [0.977, 0.293, 7.799], [2.572, 4.368, 8.018], [9.065, 0.902, 13.844], [0.059, 10.372, 9.056], [0.296, 6.006, 11.269], [7.435, 8.968, 10.378], [10.41, 6.859, 5.196], [5.317, 8.41, 11.948], [3.802, 6.824, 6.372], [8.105, 2.307, 10.092], [9.294, 2.764, 6.261], [7.845, 4.814, 9.643], [5.089, 1.95, 5.989], [6.403, 7.816, 10.903], [2.775, 4.188, 9.577], [7.906, 3.385, 8.862], [2.946, 4.209, 15.748], [3.947, 0.714, 7.89], [3.67, -0.045, 12.435], [9.305, 6.053, 7.412], [8.769, 0.785, 12.229], [6.349, 5.993, 7.367], [1.564, 5.142, 11.699], [4.107, 0.598, 13.891], [7.565, 9.588, 8.861], [6.233, 4.165, 5.43], [0.312, 7.481, 12.012], [6.339, 5.727, 5.761], [6.504, 0.295, 8.635], [4.987, 0.678, 9.186], [1.163, 8.786, 11.432], [2.498, 0.951, 5.745], [7.126, 8.416, 7.842], [6.422, 2.822, 6.298], [9.533, 4.225, 5.536], [9.386, 5.375, 11.744], [5.63, 7.169, 9.64], [4.25, 4.602, 11.759], [4.421, 9.857, 9.975], [5.906, 7.376, 8.072], [1.841, 6.018, 16.147], [8.766, 1.366, 19.346], [6.943, 2.407, 19.807], [8.728, 5.336, 23.034], [5.302, 7.043, 19.094], [1.724, 6.591, 21.45], [3.488, 7.763, 19.86], [1.727, -1.384, 21.645], [3.477, 8.003, 21.934], [5.227, 6.591, 21.452], [7.034, 2.575, 16.131], [-0.02, 4.187, 23.458], [3.477, 1.38, 23.405], [8.727, 3.864, 21.648], [-0.023, 6.626, 23.407], [5.225, 1.34, 21.448], [6.973, 1.379, 23.404], [6.976, 6.629, 23.409], [3.478, -1.06, 23.458], [0.018, 0.232, 19.447], [8.329, 4.259, 16.11], [0.013, 1.628, 14.191], [3.477, 2.752, 21.934], [-0.023, 8.001, 21.936], [8.685, 2.257, 17.52], [9.103, 5.494, 18.032], [-0.022, 1.378, 23.403], [6.976, -1.061, 23.463], [1.727, 1.341, 21.449], [6.944, 7.997, 19.886], [7.724, -0.168, 18.681], [3.478, 4.189, 23.461], [4.332, -0.52, 14.992], [8.726, 6.591, 21.452], [5.229, -1.385, 21.644], [2.066, 6.369, 19.318], [10.1, -0.845, 16.856], [5.226, 3.866, 21.645], [3.922, 5.438, 18.809], [6.976, 8.002, 21.938], [1.844, 7.514, 17.667], [1.728, 5.336, 23.032], [1.683, 1.62, 19.251], [2.619, 2.644, 11.699], [8.051, -0.862, 16.713], [8.726, -1.385, 21.649], [0.399, 4.296, 15.622], [5.228, 0.087, 23.032], [6.607, 0.64, 16.569], [8.727, 0.087, 23.034], [5.226, 5.337, 23.034], [6.975, 4.19, 23.458], [2.428, -0.046, 18.474], [0.787, -1.275, 18.316], [3.511, 2.529, 19.747], [-0.022, -1.061, 23.459], [1.728, 0.088, 23.032], [6.006, 6.193, 17.084], [1.104, 2.305, 17.441], [10.063, 3.832, 17.475], [6.976, 2.752, 21.933], [5.18, 8.742, 17.925], [-0.022, 2.752, 21.933], [8.883, 6.518, 14.604], [6.759, 5.512, 19.487], [10.388, 2.812, 19.701], [8.488, 6.752, 19.41], [1.73, 3.866, 21.642], [4.786, 4.765, 16.222], [3.473, 6.63, 23.404], [8.726, 1.341, 21.45], [7.904, 6.353, 16.347], [1.072, 7.214, 14.88], [0.061, 7.689, 19.706], [1.22, 5.063, 18.046], [0.787, 9.849, 12.582], [5.434, 3.16, 17.394], [9.199, 4.137, 13.897], [1.333, 1.371, 12.508], [4.952, 8.303, 15.887], [6.038, 4.052, 14.984], [5.358, 0.38, 18.757], [8.419, 7.816, 17.667], [1.716, 2.551, 15.531], [10.034, 8.229, 14.116], [5.384, 2.894, 11.991], [8.05, 1.994, 14.473], [7.023, 8.228, 15.646], [8.879, -0.566, 14.526], [3.77, 6.596, 15.786], [2.681, 1.359, 14.239], [5.372, 3.871, 19.366]]}, "run_times": ["melt and quench of 2 cells with the learned potential PET-MAD, 64 runs (164 atoms): 2,007 to 5,425 s each on 4 vCPUs (AMD EPYC, Intel Xeon).", "r²SCAN relaxation, 127 runs (164 atoms): 134 to 1,088 s each on 16 vCPUs (AMD EPYC, Intel Xeon).", "HSE06 single point, 4 runs (164 atoms): 428 to 749 s each on 16 vCPUs (AMD EPYC)."]}